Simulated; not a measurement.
{"formula": "Zr3Ni2PdZn3", "space_group": "P-62m", "property": "electric field gradients and quadrupole couplings", "method": {"name": "r²SCAN", "program": "our DFT code", "known_error": "In our tests on 74 crystals, 83 quadrupole couplings of various elements lay typically 10% from the measured ones, and within 25% four times in five, though small ones can be far off."}, "notes": ["The gradients are for atoms at rest. Vzz is the tensor's principal value of largest size. A coupling is the size of eQVzz/h, for the isotope's tabulated quadrupole moment Q (Stone, IAEA, INDC(NDS)-0833, 2021).", "The gradient at Pd is what is left of large parts that cancel. In our repeats of gradients over 0.3 × 10²¹ V/m² that passed our other checks, our DFT code's and VASP's sizes differed by over a quarter at 3 of 36 sites of Pd and 12 of 55 of Pt.", "The gradient at Ni is less sure than the known error says. In our repeats of gradients over 0.3 × 10²¹ V/m² that passed our other checks, our DFT code's and VASP's sizes differed by over a quarter at 17 of 48 sites of Ni and 12 of 44 of Ir, against 4% of all others."], "caution": "Some of these results are doubtful; see the notes after them.", "structure": {"cell": {"a": 6.993, "c": 3.402}, "sites": [["Zr", "3f", 0.4065, 0, 0], ["Ni", "2d", "1/3", "2/3", 0.5], ["Pd", "1a", 0, 0, 0], ["Zn", "3g", 0.7267, 0, 0.5]], "relaxed_in": "r²SCAN", "starting_structure": "a calculated one from the Open Quantum Materials Database"}, "values": {"sites": {"Zr": {"Vzz_1e21_V_per_m2": -2.46, "asymmetry": 0.55, "isotope": "91Zr", "quadrupole_coupling_size_MHz": 10.5, "highest_NQR_line_MHz": 2.99}, "Ni": {"Vzz_1e21_V_per_m2": 6.53, "asymmetry": 0.0, "isotope": "61Ni", "quadrupole_coupling_size_MHz": 25.6, "highest_NQR_line_MHz": 12.8}, "Pd": {"Vzz_1e21_V_per_m2": 2.23, "asymmetry": 0.0, "isotope": "105Pd", "quadrupole_coupling_size_MHz": 35.5, "highest_NQR_line_MHz": 10.7}, "Zn": {"Vzz_1e21_V_per_m2": 1.66, "asymmetry": 0.9, "Vzz_axis": "along c", "isotope": "67Zn", "quadrupole_coupling_size_MHz": 4.89, "highest_NQR_line_MHz": 1.31}}}, "ground_state": {"method": "r²SCAN", "program": "our DFT code", "energy_above_hull_meV_per_atom": 0, "magnetic_order": "none"}, "notes_on_the_results": {"notes": ["At Zr, Ni and Pd, a coarser mesh of k-points may change the gradient by up to a quarter, or by 0.04 × 10²¹ V/m² where it is small.", "Where the asymmetry is near 1, Vzz's sign and axis say little."]}, "run_times": {"this_property": ["Our DFT code, r²SCAN single point with electric field gradients (9 atoms, 3,456 k-points): 28 s on 16 vCPUs (AMD EPYC).", "Our DFT code, r²SCAN single point with electric field gradients (9 atoms, 1,539 k-points): 50 s on 4 vCPUs (AMD EPYC).", "Together these used 11 vCPU-minutes."]}}